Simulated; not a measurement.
{"property": "core-level binding energies and their shifts (XPS)", "surface": "Ru(0001), with a full layer of H in fcc hollows", "species": "CF2 (difluorocarbene), after a reaction on the surface. It has become CHF2 (with H from the slab, bonded to the surface's Ru). Within the slab 3 Ru–H bonds opened.", "structure_from": "r²SCAN+rVV10 in our DFT code relaxed it, after a search with a learned potential. That search was for the whole adsorbate and met this product on the way, so other products may lie lower, and the barrier to it wasn't calculated. In that functional it lies at -2.02 eV from the clean slab and the free adsorbate.", "series": ["Core levels of the products of the adsorption of CFx on Ru(0001), with a full layer of H in fcc hollows, changing the number of F", "Core levels of the products of the adsorption of CF2 on Ru(0001), changing how the surface is ended"], "slab": "The slab was cut from the bulk crystal, with 4 atomic layers. The lowest 2 are held at the bulk's places. Here its cell has 64 Ru, 16 H, C and 2 F in all, on 1.01 nm², which makes 0.99 of the added species per nm².", "definition": "A binding energy is the energy that takes one electron out of that atom's core shell, with the other electrons relaxed and the nuclei held, as in the main line of an X-ray photoelectron spectrum (XPS). It counts from the Fermi level. For a shift from a gas, the clean face's work function is added. A shift is this line less the other, so that a positive one is a higher binding energy. Its initial-state part is the change in the depth of the shell's Kohn–Sham level without a hole, and its final-state part is the rest, which is negative where the hole is better screened. Satellites, multiplets and vibrations are left out.", "method": "Plane-wave PAW DFT in VASP 6.6.1, in r²SCAN, RPBE and PBEsol, all on that one structure, with a cutoff of 450 eV, real-space projectors, Gaussian smearing of 0.15 eV, a shifted 3×3 mesh, and the Coulomb kernel cut off across the vacuum. The PAW files are Ru, H, C and F. Each energy is the difference of two self-consistent total energies, with and without the hole (ΔSCF). The hole is spherical and has no spin, and the rest of the core is frozen. The runs have no spin. The electron goes to the Fermi level. Our own classical correction, for a charge and its mirror image with the calculated dipole, takes out the repulsion of the hole's periodic images. Charges are Bader's, from critic2, and count the hole's own. They're only a rough guide to a shift, since a hole makes its atom's basin swell, and the border between two atoms of one element moves easily. So a species' gain of Bader electrons overstates what the hole draws from the slab, most of all where its atom is bonded to the surface. A bond here is a distance within about 0.4 Å of the sum of two covalent radii.", "scale": "The calculation gives only differences, so each functional is made to match one measured line of each element, which no shift depends on: C 1s at 290.84 eV in CH4 gas (as given by Wang and Chong, 2025); F 1s at 694.31 eV in HF gas (as given by Beach, 1985); Ru 3d5/2 at 280 eV from the Fermi level in ruthenium (as given by the X-Ray Data Booklet).", "known_errors": "Our lab check was on faces of metals, clean and with atoms or small molecules. r²SCAN missed 19 measured shifts of the substrate's own top atoms by 0.07 eV on average, or 20% of their mean size (RPBE by 0.06 eV and PBEsol by 0.06 eV), and by 0.1 at most, and had the right sign in 15 of the 15 of 0.2 eV or more. It missed 34 binding energies by 0.20 eV on average, or 0.05% (RPBE by 0.26 eV and PBEsol by 0.27 eV), and by 0.7 at most. In a change of those from one species or surface to another it missed by 0.29 eV, or 23% of the changes' mean size. That met our own marks. It had no case like this one, with such a species on this sort of substrate, so these values' errors may be larger. On the molecules by which we chose the PAW files, r²SCAN's shifts differed on average from those of all-electron PySCF, whose whole core relaxes, by 0.05 eV for C (1%; 10 molecules; 0.03 eV in the final-state part alone), 0.03 eV for F (3%; 8 molecules; 0.01 eV in the final-state part alone) and 0.34 eV for Ru (5%; 3 molecules; 0.07 eV in the final-state part alone). In tests on Al, Cu or Ru, a line moved by 0.02 eV on average and 0.07 at most with the holes twice as far apart, at the same coverage (6 holes, in PBEsol); by 0.01 eV on average and 0.02 at most with a finer k-mesh (6 holes, in PBEsol); by 0.04 eV on average and 0.14 at most with a cutoff of 600 eV and exact projectors (6 holes, in r²SCAN). At the top of a tall species the holes' distance moved one by 0.11 eV. No thicker slab of a metal was tested. No shift of a surface species from a free molecule was checked against measurements, and such a one also has the error of the face's vacuum level. The lines are for this coverage, and include the field of the species in the other cells. In three PBEsol tests outside metals, a quarter of the coverage moved a line by 0.14 to 0.37 eV, or 14 to 27% of the species' change to the vacuum level. A line also depends on its structure: bonds 0.02 Å shorter moved one molecule's Hf 4f by 0.22 eV.", "substrate": {"about": "Its own lines are of a hole in a supercell of 96 atoms of the bulk crystal, at the slab's calculated lattice. The scales' crystals have lattices of their own, so even a pure metal's line can differ a little from the one that sets its scale.", "binding_energy_eV": {"Ru 3d5/2": {"r²SCAN": 279.99, "RPBE": 280.0, "PBEsol": 279.99}}, "clean_face's_work_function_eV": {"r²SCAN": 5.0, "RPBE": 4.84, "PBEsol": 5.03}, "work_function_with_the_species_in_r²SCAN_eV": 5.24}, "lines": [{"line": "C 1s", "atom": "C1", "which_is": "C in CHF2, bonded to H and 2 F, and to Ru of the surface", "atoms_like_it_with_itself": 1, "bond_lengths_ang": {"H": [1.09], "F": [1.36, 1.4], "surface Ru": [2.13]}, "height_over_the_clean_face's_outermost_heavy_atom_ang": 2.2, "binding_energy_eV": {"r²SCAN": 287.11, "RPBE": 287.07, "PBEsol": 287.18}, "shifts": [{"from": "free CF2's C bonded to 2 F", "eV": {"r²SCAN": -6.09, "RPBE": -5.97, "PBEsol": -5.9}, "initial-state_part_in_r²SCAN_eV": -1.22, "final-state_part_in_r²SCAN_eV": -4.87}], "in_r²SCAN": {"bader_charge_without_and_with_the_hole_e": [0.93, 0.22], "species'_gain_of_bader_electrons_with_the_hole": 0.7, "correction_for_the_hole's_images_already_included_eV": -0.03}}, {"line": "F 1s", "atom": "F2", "which_is": "F in CHF2, bonded to C", "atoms_like_it_with_itself": 2, "bond_lengths_ang": {"C": [1.36]}, "height_over_the_clean_face's_outermost_heavy_atom_ang": 3.0, "binding_energy_eV": {"r²SCAN": 685.62, "RPBE": 685.64, "PBEsol": 685.69}, "shifts": [{"from": "free CF2's F bonded to C", "eV": {"r²SCAN": -4.87, "RPBE": -4.87, "PBEsol": -4.81}, "initial-state_part_in_r²SCAN_eV": -1.91, "final-state_part_in_r²SCAN_eV": -2.96}], "in_r²SCAN": {"bader_charge_without_and_with_the_hole_e": [-0.67, 0.03], "species'_gain_of_bader_electrons_with_the_hole": 0.49, "range_of_the_like_atoms'_initial-state_shifts_from_this_one_eV": [0.0, 0.24], "correction_for_the_hole's_images_already_included_eV": -0.09}}, {"line": "Ru 3d5/2", "atom": "Ru3", "which_is": "surface Ru bonded to 2 H and 9 Ru, and to C of the species", "atoms_like_it_with_itself": 1, "bond_lengths_ang": {"H": [1.82, 1.82], "Ru": "2.63 to 2.80", "species C": [2.13]}, "height_over_the_clean_face's_outermost_heavy_atom_ang": 0.2, "binding_energy_eV": {"r²SCAN": 279.88, "RPBE": 279.88, "PBEsol": 279.85}, "shifts": [{"from": "the substrate's own line", "eV": {"r²SCAN": -0.11, "RPBE": -0.11, "PBEsol": -0.14}, "initial-state_part_in_r²SCAN_eV": -0.18, "final-state_part_in_r²SCAN_eV": 0.07}], "in_r²SCAN": {"bader_charge_without_and_with_the_hole_e": [0.23, -0.1], "correction_for_the_hole's_images_already_included_eV": 0.0}}, {"line": "Ru 3d5/2", "atom": "Ru4", "which_is": "surface Ru bonded to 2 H and 9 Ru", "atoms_like_it_with_itself": 2, "bond_lengths_ang": {"H": [1.88, 1.9], "Ru": "2.56 to 2.71"}, "height_over_the_clean_face's_outermost_heavy_atom_ang": 0.0, "binding_energy_eV": {"r²SCAN": 279.71, "RPBE": 279.73, "PBEsol": 279.72}, "shifts": [{"from": "the substrate's own line", "eV": {"r²SCAN": -0.28, "RPBE": -0.27, "PBEsol": -0.28}, "initial-state_part_in_r²SCAN_eV": -0.22, "final-state_part_in_r²SCAN_eV": -0.06}], "in_r²SCAN": {"bader_charge_without_and_with_the_hole_e": [0.14, -0.17], "range_of_the_like_atoms'_initial-state_shifts_from_this_one_eV": [0.0, 0.1], "correction_for_the_hole's_images_already_included_eV": 0.0}}], "agreement_of_the_functionals": {"shifts_whose_sign_they_agree_on": 4, "shifts_whose_sign_they_disagree_on": 0, "their_mean_span": "0.07 eV, or 3% of the shifts' mean size"}, "clean_face's_top_atoms'_binding_energies_in_r²SCAN_eV": ["Ru bonded to 3 H and 9 Ru, 0.0 Å deep: 279.77", "Ru bonded to 12 Ru, 2.1 Å deep: 280.10"], "structure": {"about": "In Å, with z along the outward normal. The atoms with lines are numbered, and the rest of the species and the slab's nearest atoms follow.", "cell_ang": [[10.788, 0.0, 0.0], [-5.394, 9.343, 0.0], [0.0, 0.0, 20.0]], "atoms": ["C1 0.00 0.00 0.00", "F2 -0.67 0.86 0.82", "Ru3 -0.51 0.32 -2.04", "Ru4 0.78 -1.98 -2.24", "H -0.21 -1.01 0.35", "F 1.36 0.22 0.27", "H -1.95 -0.39 -1.20", "H -0.58 1.94 -1.22", "H 2.13 -2.72 -1.16", "H -0.59 -2.75 -1.18", "H 2.13 2.02 -1.18", "Ru 0.77 -3.51 -4.29", "Ru 2.12 -1.18 -4.30", "Ru -0.58 -1.17 -4.30", "Ru 2.11 0.36 -2.21", "Ru 3.46 -1.96 -2.20", "H 3.52 -0.44 -1.18", "Ru 2.13 -4.32 -2.20", "Ru -0.58 -4.31 -2.20", "Ru -1.93 -1.98 -2.21", "Ru 0.76 1.15 -4.30", "Ru 0.78 2.72 -2.21", "Ru -1.93 2.71 -2.20", "Ru -3.29 0.37 -2.20", "Ru -1.93 1.15 -4.31", "H 0.78 -5.08 -1.17", "H -3.26 1.92 -1.16"]}, "run_times": ["the ground state of a slab in VASP, in PBEsol and then RPBE and then r²SCAN (83 atoms): 1,896 s on 16 vCPUs (AMD EPYC).", "a core hole of a slab in VASP, in PBEsol and then RPBE and then r²SCAN, 4 runs (83 atoms): 1,445 to 1,905 s each on 16 vCPUs (AMD EPYC, Intel Xeon)."]}